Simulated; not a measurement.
{"material": "BaGeO₃/Y₀.₅Bi₀.₅Al₀.₂₅Ga₀.₇₅O₃ on SrTiO₃(001)", "family": "junctions of perovskite oxides", "design": {"substrate": "SrTiO3", "face": "001", "first": "BaGeO3", "second": "Y0.5Bi0.5Al0.25Ga0.75O3"}, "method": "PAW at 520 eV. Each layer is relaxed in r²SCAN as a strained bulk crystal. Its band edges are those of a dielectric-dependent hybrid, which is PBE0 with its share of exact exchange set once to the inverse of the layer's electronic permittivity in r²SCAN. r²SCAN adds the shifts from a finer k-mesh and from spin–orbit coupling. The potentials at the atoms of an r²SCAN superlattice line up the two layers, whose middles are held while the interfaces relax, and the barriers are the mean of its two interfaces'.", "check_against_measurements": {"summary": "The barrier for holes was compared with five measured junctions (Schafranek et al., 2011; Treske et al., 2015; Baniecki et al., 2017; Kim et al., 2019; Hoffmann et al., 2026), which are too few for a verdict. Two of the five are photoemission values that their authors think 0.3 and 0.4 eV too small, and two more junctions were left out since laboratories disagree. Its mean error was 0.58 eV in a value, more than the measured values' mean size of 0.34 eV, and 0.43 eV in a change between two junctions, which beats predicting no change (0.73 eV) only through one of the five. Two barriers calculated as 1.1 eV were measured as 0.16 and 0.30 eV, and one calculated as −0.54 eV as 0.15 eV. HSE06, which hadn't been chosen beforehand, did better on the same five, with 0.37 eV in a value and 0.16 eV in a change. The barrier for electrons did worse than predicting no change, with a mean error of 1.2 eV on six junctions, whose values were derived from valence offsets and gaps, or from tunnelling fits that their authors call underestimates (Kim et al., 2017 and 2019; Cho et al., 2021). Alloys and the gaps are unchecked.", "properties": {"barrier for holes": {"bar": "missed, with too few cases, an error in a change of 0.43 eV, against a bar of 0.35 and 0.73 for predicting no change, and an error in a value of 0.58 eV, against a bar of 0.17", "least_change_taken_as_resolved": "0.75 eV"}}, "failed": {"barrier for electrons": "an error in a change of 0.83 eV, against a bar of 0.13 and 0.27 for predicting no change"}}, "no_result": "A layer has next to no gap in r²SCAN, so it has no permittivity to set the hybrid by.", "run_times": ["r²SCAN relaxation of a strained layer in the DFT code, 4 runs (20 atoms): 40 to 197 s each on 16 vCPUs (AMD EPYC, Intel Xeon).", "r²SCAN bands and permittivity of a strained layer in the DFT code, with no result: 12 s on 16 vCPUs (Intel Xeon).", "r²SCAN bands and permittivity of a strained layer in the DFT code (20 atoms): 91 s on 16 vCPUs (Intel Xeon).", "r²SCAN relaxation of the superlattice (120 atoms): 676 s on 16 vCPUs (Intel Xeon)."]}